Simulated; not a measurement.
{"formula": "Y2Ti2O5Se2", "space_group": "I4/mmm", "property": "Seebeck coefficient against doping and temperature", "of": {"carriers": "electrons"}, "method": {"name": "Boltzmann equation at a constant relaxation time, on r²SCAN's bands with spin–orbit coupling", "program": "The DFT code and BoltzTraP2 26.3.1", "known_error": "In our tests on 18 doped crystals with gaps under 1 eV in r²SCAN, it missed 76 measured coefficients by 24 μV/K in the median, and nine in ten by under 100. Our checks add no k-points between the lines that a note describes, so a value can occasionally be off by several times what they show, above all where many bands cross near an edge, as in a supercell."}, "notes": ["Each mass is that of one parabolic band with as many electrons and the same conductivity or Seebeck coefficient. Those are of the electrons alone, and count the undoped crystal's own among them.", "While one sign of carrier conducts, the coefficient depends on how the relaxation time changes with energy, and not on its length. The second set of values has scattering in proportion to the density of states, which in doped crystals missed measurements by more, nearly always falling short, and sometimes had the wrong sign.", "The highest power factor is sought among the dopings of 10¹⁷ to 10²¹ per cm³ that give the coefficient the carriers' own sign, and leave the Fermi level within 0.5 eV of the gap.", "Doping only moves the Fermi level in the static crystal's bands, which is crude at 10²¹ per cm³. Phonon drag and polarons are left out, and whether the crystal can be so doped or so heated isn't calculated."], "caution": "Some of these results are doubtful; see the notes after them.", "values": {"net_doping_per_cm3": [1e+18, 1e+19, 1e+20, 1e+21], "seebeck_coefficient_microvolt_per_K": {"300 K": [-565, -368, -175, -31], "600 K": [-127, -381, -236, -61], "900 K": [-82, -159, -256, -89]}, "seebeck_coefficient_with_scattering_by_density_of_states_microvolt_per_K": {"300 K": [-539, -344, -160, -25], "600 K": [56, -319, -222, -49], "900 K": [-6, -79, -232, -66]}, "seebeck_coefficient_by_axis_microvolt_per_K": {"a": {"300 K": [-565, -368, -175, -31], "600 K": [-132, -382, -236, -61], "900 K": [-91, -167, -257, -89]}, "c": {"300 K": [null, null, null, -86], "600 K": [763, 855, null, null], "900 K": [533, 555, 640, null]}}, "conductivity_over_relaxation_time_1e18_per_ohm_m_s": {"300 K": [0.03, 0.3, 3.0, 26], "600 K": [0.14, 0.32, 2.9, 25], "900 K": [0.79, 0.86, 2.8, 24]}, "conductivity_over_relaxation_time_by_axis_1e18_per_ohm_m_s": {"a": {"300 K": [0.046, 0.46, 4.5, 39], "600 K": [0.2, 0.48, 4.3, 38], "900 K": [1.2, 1.3, 4.3, 36]}, "c": {"300 K": [null, null, null, 0.0028], "600 K": [0.0024, 0.00066, 0.00017, 0.0035], "900 K": [0.036, 0.027, 0.0056, null]}}, "undoped_seebeck_coefficient_microvolt_per_K": {"300 K": 91, "600 K": -34, "900 K": -72}, "undoped_seebeck_coefficient_with_scattering_by_density_of_states_microvolt_per_K": {"300 K": 410, "600 K": 135, "900 K": 3}, "undoped_seebeck_coefficient_by_axis_microvolt_per_K": {"a": {"300 K": 91, "600 K": -40, "900 K": -82}, "c": {"300 K": 1385, "600 K": 745, "900 K": 530}}, "undoped_conductivity_over_relaxation_time_1e18_per_ohm_m_s": {"300 K": 0.0012, "600 K": 0.13, "900 K": 0.79}, "undoped_conductivity_over_relaxation_time_by_axis_1e18_per_ohm_m_s": {"a": {"300 K": 0.0017, "600 K": 0.2, "900 K": 1.2}, "c": {"300 K": 1.2e-06, "600 K": 0.003, "900 K": 0.037}}, "undoped_carriers_of_each_sign_per_cm3": {"300 K": 1.6e+16, "600 K": 2.3e+18, "900 K": 1.7e+19}, "fermi_level_above_the_conduction_band_bottom_eV": {"300 K": [-0.11, -0.05, 0.02, 0.23], "600 K": [-0.21, -0.15, -0.02, 0.23], "900 K": [-0.22, -0.2, -0.07, 0.21]}, "conductivity_mass_in_electron_masses": {"300 K": [0.93, 0.93, 0.94, 1.1], "600 K": [0.97, 0.97, 0.98, 1.1], "900 K": [1.0, 1.0, 1.0, 1.2]}, "seebeck_mass_in_electron_masses": {"300 K": [1.7, 1.7, 1.7, 1.0], "600 K": [1.5, 1.5, 1.4, 1.0], "900 K": [1.3, 1.3, 1.3, 1.0]}, "highest_power_factor_over_relaxation_time_1e10_W_per_m_K2_s": {"300 K": 9.2, "600 K": 18, "900 K": 26}, "doping_at_that_power_factor_per_cm3": {"300 K": 1e+20, "600 K": 2e+20, "900 K": 3e+20}, "seebeck_coefficient_at_that_power_factor_microvolt_per_K": {"300 K": -162, "600 K": -168, "900 K": -168}, "gap_of_these_bands_eV": 0.42}, "structure": {"cell": {"a": 3.797, "c": 24.133}, "sites": [["Y", "4e", 0, 0, 0.3439], ["Ti", "4e", 0, 0, 0.0745], ["O", "2a", 0, 0, 0], ["O", "8g", 0, 0.5, 0.0936], ["Se", "4e", 0, 0, 0.201]], "relaxed_in": "r²SCAN", "starting_structure": "a calculated one from the Alexandria database"}, "ground_state": {"method": "r²SCAN", "program": "dft", "energy_above_hull_meV_per_atom": 0, "magnetic_order": "none"}, "notes_on_the_results": {"notes": ["The undoped crystal's own electrons and holes change the coefficient by 10 μV/K or more up to 10¹⁹ per cm³ at 600 K and up to 10²⁰ at 900 K, and the second set's often at heavier doping and lower temperature too. Those values hang on the gap, and on giving electrons and holes the same relaxation time. r²SCAN usually makes a gap too narrow. HSE06 gives these bands a gap of 1.13 eV.", "The bands have a gap of 0.42 eV, against a gap of 0.56 eV without spin–orbit coupling.", "The sums count the calculated bands' states within 1.2 eV of the band edges, with BoltzTraP2's limit on the Fermi function's argument (fd._FD_XMAX) set to 60. For the second set, our script finds the mean squared velocity at each energy in bins of 0.005 meV, on up to eight randomly shifted k-meshes.", "BoltzTraP2 interpolated the bands from 242 k-points that symmetry leaves distinct, and misses further points near the edges by about 1 meV. The crystal's lattice planes lie up to 12.1 Å apart, so each k-point near a band edge was put on a line of 16 across the zone, at right angles to those planes. As a check, the sums were repeated with lines of half as many, and with a Fourier series that is smoother from one line to the next, each time with other random shifts. That changes the given tables of Seebeck coefficients and conductivities by 5% or less, with a coefficient's size taken as at least 86 μV/K and at most 500. Any that it changes by over 5%, or doesn't give, is null, as is an axis's coefficient wherever its conductivity is. So is any mass or power factor that rests on one, or itself changes by over 10%, or whose best doping isn't settled.", "The undoped values hang on the gap, and the coefficient above all on the assumption that electrons and holes have the same relaxation time. At 600 and 900 K the two sets disagree even in its sign, so the bands alone don't settle it. At 300 K they hold only for a perfect crystal, since a real one's defects can outnumber so few carriers.", "The values without an axis are for grains of all orientations side by side. It can conduct under 5% as well along c as it does at best, so the coefficient there is of little use, and a few carriers of the other sign can set it.", "The remaining notes are on the crystal's structure and ground state.", "At its size, the gap in r²SCAN is typically 20 to 40% too narrow, by our tests, and can be under half the real one."]}, "run_times": {"this_property": ["r²SCAN+SOC single point with band energies, 3 runs (11 atoms, 128 k-points): from 12 s (bands at 30 k-points) to 17 s (bands at 44 k-points) on 16 vCPUs (AMD EPYC), summing to 44 s.", "r²SCAN+SOC single point with band energies (11 atoms, 128 k-points, bands at 174 k-points): 2.0 min on 4 vCPUs (Intel Xeon).", "BoltzTraP2, band interpolation and Boltzmann transport, 3 runs (11 atoms, 8 bands): from 19 s (135 irreducible k-points) to 24 s (242 irreducible k-points) on 4 vCPUs (Intel Xeon), summing to 66 s.", "Together these used 24 vCPU-minutes."]}}